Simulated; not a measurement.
{"formula": "ScHf2Ir4Zn", "space_group": "R-3m", "property": "magnetic ground state among collinear orders", "method": {"name": "r²SCAN", "program": "dft", "known_error": "On metals with no moment on V to Ni or in an f shell in our tests, it told rightly whether a magnet has a net moment or is an antiferromagnet in 4 of 7, gave moments to 7 of 18 that have no magnetic order, and made weak magnets' moments several times too large. Its competing phases and elements may have used any of our builds. Put on one zero, their energies agreed within 0.13 meV per atom in nine of ten, but about one magnetic run in fifty ended in another state."}, "notes": ["The moments are spins alone, and a site's is that within a sphere whose radius is about 0.4 of its atom's shortest bond.", "A label such as Ir1 counts that element's sites, in the structure's order.", "The values with spin–orbit coupling rest on a further run, with no atom moved and the spins started along c. All the others leave it out.", "The polarisation is averaged over about 0.1 eV."], "caution": "Some of these results are doubtful; see the notes after them.", "structure": {"cell": {"a": 4.511, "c": 22.159}, "sites": [["Sc", "3a", 0, 0, 0], ["Hf", "6c", 0, 0, 0.2459], ["Ir", "6c", 0, 0, 0.1236], ["Ir", "6c", 0, 0, 0.3743], ["Zn", "3b", 0, 0, 0.5]], "relaxed_in": "r²SCAN", "starting_structure": "a calculated one from the Alexandria database"}, "values": {"magnetic_order": "ferromagnetic", "kind_of_order_is_decided_in_this_method": false, "net_moment_μB_per_formula_unit": 0.88, "magnetisation_T": 0.079, "site_moments_μB": {"Ir1": 0.24, "Ir2": 0.27}, "spin_polarisation_at_fermi_level_percent": 63, "with_spin_orbit": {"sizes_of_spin_moments_μB": {"Ir": 0.17}, "net_spin_moment_μB_per_formula_unit": 0.6}, "without_it_on_the_same_k_points": {"sizes_of_spin_moments_μB": {"Ir": 0.23}, "net_spin_moment_μB_per_formula_unit": 0.79}, "list_of_orders": [{"order": "parallel spins", "energy_meV_per_magnetic_atom": 0}, {"order": "no moments", "energy_meV_per_magnetic_atom": 1.3}]}, "ground_state": {"method": "r²SCAN", "program": "dft", "energy_above_hull_meV_per_atom": 28}, "notes_on_the_results": {"notes": ["By their coarse meshes of k-points, the list's energies can be several meV off.", "The magnetic order is undecided, since the lowest states are too close to rank with confidence. One of them has no moments, and the values are for another. DFT often gives a metal weak moments that the real one lacks, so this one's may not be real.", "This is the lowest state found from 19 collinear starts. The list's distances and energies, per Ir, are from rougher runs with fewer k-points, on the structure relaxed from parallel spins. With the full k-points, and relaxed only where that promised a gain, the best other state lies 3.8 meV per Ir higher.", "Spin–orbit coupling takes the ground state's density of states at the Fermi level from 0.44 to 0.56 per eV per atom."]}}